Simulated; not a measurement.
{"formula": "Ag5SiTe6", "space_group": "C2/m", "property": "optical response and colour of a metal", "method": {"name": "r²SCAN+rVV10", "program": "dft", "known_error": "In our tests on 21 metals, its reflectance near 633 nm missed the measured one by 4 percentage points in the median, but by 19 to 28 in copper, TiN and AuAl₂, and in an earlier test by 38 in VN."}, "notes": ["The spectrum is that of independent particles, without local fields or spin–orbit coupling. The free electrons' damping isn't calculated, but taken as 0.1 eV. The transitions between bands are smeared by 0.1 eV, and their lifetimes, which would smooth peaks and dips, are left out.", "A reflectance is a flat surface's at normal incidence, and the colour is that of its mirror reflection in daylight. They and ε are means over polarisations. The film is free-standing and has that mean ε, and the sunlight is AM1.5G. The sphere is far smaller than the wavelength, and a value for a range is a mean over photon energy. The dip is the lowest clear local minimum from 390 to 750 nm, and its place is only rough.", "r²SCAN+rVV10 puts the filled d bands of Ag too high, so any transitions from them begin too low, in a true metal by some tenths of an eV.", "The lowest plasmon is taken as the first energy at which ε₁ rises through zero with an ε₂ under 2, or under 5 if that zero is sharp. The strongest peak of energy loss can lie far higher. Over 8 eV ε₁ often grazes zero, so the plasmon can be many eV wide, and another zero could have counted. Its energy hasn't been tested against measurement."], "structure": {"cell": {"a": 7.133, "b": 12.267, "c": 7.133, "beta": 110.57}, "sites": [["Ag", "2a", 0, 0, 0], ["Ag", "4g", 0, 0.3431, 0], ["Ag", "4h", 0, 0.1729, 0.5], ["Si", "2d", 0, 0.5, 0.5], ["Te", "4i", 0.2432, 0, 0.7144], ["Te", "8j", 0.2248, 0.3418, 0.7532]], "relaxed_in": "r²SCAN+rVV10", "starting_structure": "a calculated one from the Alexandria database"}, "values": {"unscreened_plasma_energy_of_free_electrons_eV": 3.48, "least_unscreened_plasma_energy_over_polarisations_eV": 3.22, "polarisation_of_plasmon_and_onset": "in the direction in which the crystal conducts best", "lowest_plasmon_eV": 15.14, "interband_onset_eV": null, "reflectance_percent": {"450 nm": 34, "550 nm": 33, "633 nm": 43, "650 nm": 45}, "permittivity_at_633_nm": {"ε1": -1.0, "ε2": 8.4}, "dip_in_reflectance": {"wavelength_nm": 480, "reflectance_percent": 32}, "interband_ε2": {"0.5 eV": 98, "0.75 eV": 64, "1 eV": 32, "1.25 eV": 17, "1.5 eV": 11, "2 eV": 8.1, "3 eV": 11, "5 eV": 6.6}, "plasmonic_quality_−ε1/ε2_at_633_nm": 0.12, "colour_CIELAB": {"L*": 66, "a*": 8, "b*": 1, "C*": 8}, "sunlight_absorbed_by_an_opaque_piece_percent": 44, "daylight_through_a_10_nm_film_percent": 48, "width_of_hyperbolic_range_eV": 0.0, "absorption_of_a_small_sphere_in_water_um2_per_um3": {"400 to 700 nm": 19, "700 to 1350 nm": 7.9}, "mean_interband_ε2_from_800_to_2500_nm": 40}, "ground_state": {"method": "r²SCAN+rVV10", "program": "dft", "energy_above_hull_meV_per_atom": 52, "magnetic_order": "none"}, "notes_on_the_results": {"notes": ["The free electrons' plasma energy is 3.48 eV (3.6 along b, 3.6 at 48° from a and 3.2 at 27° from c). The plasmon is given for light polarised in the direction in which the crystal conducts best. That polarisation's ε₁ first rises through zero at 2.16 eV, but with an ε₂ of 6.7 that is too damped to count as a plasmon. The lowest zero that is sharp, or has little loss, is the plasmon at 15.14 eV.", "Up to 8 eV, the mean ε₂ of the transitions between bands has a local peak of 16 at 3.7 eV. For light polarised in the direction in which the crystal conducts best, the ε₂ of the transitions between bands is already over 1 at 0.3 eV, the lowest energy that is looked at, so no onset is given. A clear window, in which it stays under 1 just above the plasmon, is looked for only where the plasmon lies under 5 eV.", "At 633 nm, by axis, ε is −2.8 + 7.4i at 41° from a, −1.8 + 8.0i along b and 1.5 + 9.9i at 20° from c. Depending on the polarisation, the reflectance runs from 39 to 47%, a contrast of 8 points.", "Between 0.5 and 5 eV, a small sphere of it in water absorbs with its most prominent peak at 2.08 eV, where its cross-section for each volume is 24 μm² per μm³ and ε is −1.2 + 6.9i for the polarisation that absorbs most. By 5 eV that cross-section has risen further, to 81. The sphere's plasmon needs ε₁ near −3.5 and a small ε₂.", "From 1.80 eV to 2.16 eV, ε₁ is negative for one polarisation and positive for another, and that is the widest of several such stretches. But to count as hyperbolic it has to be larger in size than ε₂ in both, and no such range is 0.05 eV wide. Within that stretch it comes nearest at 2.05 eV, where ε is −1.6 + 7.1i at 40° from a and 2.0 + 9.3i at 20° from c."]}, "run_times": {"this_property": ["r²SCAN+rVV10 single point with independent-particle optics (12 atoms, 6×6×6 k-mesh, 181 bands, k·p interpolation between the k-points): 2.7 min on 16 vCPUs (Intel Xeon)."]}}